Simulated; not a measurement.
{"formula": "Li2HfF6", "space_group": "P-31m", "property": "lattice thermal conductivity", "of": {"temperature_K": 600}, "method": {"name": "the phonons' Boltzmann equation with three-phonon, four-phonon and isotope scattering, and wave-like tunnelling between branches, on forces from r²SCAN", "program": "The DFT code, phono3py 4.13 and FourPhonon 1.3, with our own scripts for the force constants", "known_error": "In our tests near 300 K, some in PBEsol, crystals that were too anharmonic for this method or had imaginary modes came out at 0.3 to 4 times the measured value."}, "notes": ["Wavevectors q are in the reciprocal axes of the conventional cell.", "The values leave out spin–orbit coupling.", "The remaining notes are on the crystal's structure and ground state.", "The gap of a halide in r²SCAN is typically 25 to 35% too narrow, by our tests."], "caution": "Some of these results are doubtful; see the notes after them.", "values": {"conductivity_W_per_m_K": null}, "structure": {"cell": {"a": 4.942, "c": 4.62}, "sites": [["Li", "2c", "1/3", "2/3", 0], ["Hf", "1b", 0, 0, 0.5], ["F", "6k", 0.3293, 0, 0.2442]], "relaxed_in": "r²SCAN", "starting_structure": "a measured one from the Crystallography Open Database"}, "ground_state": {"method": "r²SCAN", "program": "dft", "energy_above_hull_meV_per_atom": 0, "magnetic_order": "none"}, "notes_on_the_results": {"notes": ["The conductivity isn't settled, since at 600 K the calculated widths of its phonons are on average 13.5% of their frequencies, and we trust this perturbation theory only up to 8%. Without four-phonon scattering, whose calculated rates are unsure once they are so high, the mean width would be 7.8%. The fitted force constants give no imaginary phonon.", "The solution itself came to 1.79 W/(m K), as a mean over directions. That and the figures below may be far off, and count as no values. In our tests, crystals that were too anharmonic mostly came out at 0.4 to 0.9 times their measured conductivities, but CuI at 4 times. The force constants were fitted to the forces in 100 randomly displaced supercells, with Born charges found by perturbation theory with r²SCAN.", "By direction, the solution came to 1.70 W/(m K) in the plane of a and b, and 1.97 along c.", "The heat capacity is 3.63 MJ/(m³ K). In displacements as large as classical thermal motion's, the cubic forces are 29% of the harmonic ones. The strongest bonds set that figure, which says little of a loosely held atom. Over all the modes, most of which carry little heat, the phonons' widths are on average 13.5% of their frequencies, and would be 7.8% without four-phonon scattering. Four-phonon collisions make 19% of the scattering of those that carry the heat.", "Half of the heat is carried by phonons below 70 cm⁻¹, and nine tenths below 225, in a spectrum that reaches 607. Half is carried by free paths of over 3.8 nm, in modes that hold 1.4% of the heat capacity. Half is carried by phonons that are faster than 2.4 km/s, and half by those that live longer than 1.7 ps. These medians follow whichever modes still carry the heat, so more scattering can raise them.", "By frequency, in steps of 50 cm⁻¹ from zero, the shares of the heat are 34, 32, 4, 15, 7, 3 and 0%, with 5% above 350. By branch, counted from the lowest at each wavevector, the first 6 carry 22, 23, 22, 1, 2 and 4%, and the other 21 together 25%.", "These are the 8 modes with the largest shares of the heat on this mesh of 1,331 wavevectors, each with its number of equivalent wavevectors, its frequency, speed and lifetime, and their joint share: branch 3 at q = (1/11, 0, 0), ×6, 32 cm⁻¹, 4.3 km/s, 8.1 ps, 4.3%; branch 3 at q = (0, 0, 1/11), ×2, 33 cm⁻¹, 4.9 km/s, 15 ps, 3.4%; branch 1 at q = (1/11, 0, 1/11), ×12, 24 cm⁻¹, 2.5 km/s, 10 ps, 3.0%; branch 2 at q = (1/11, 0, 0), ×6, 24 cm⁻¹, 3.3 km/s, 9.6 ps, 2.9%; branch 3 at q = (1/11, 0, 1/11), ×12, 48 cm⁻¹, 4.7 km/s, 2.5 ps, 2.7%; branch 2 at q = (1/11, 0, 1/11), ×12, 28 cm⁻¹, 3.1 km/s, 5.2 ps, 2.5%; branch 1 at q = (1/11, 0, 0), ×6, 18 cm⁻¹, 2.5 km/s, 11 ps, 2.0%; branch 1 at q = (2/11, −1/11, 1/11), ×6, 39 cm⁻¹, 3.1 km/s, 10 ps, 1.9%. The modes nearest Γ also stand for the longer waves that the mesh misses, so their shares, and those of the lowest frequencies, depend on the mesh. The four-phonon rates are sampled at random, so the lifetime and share of a mode that is scattered mostly that way can be far off.", "It would be 18% higher without four-phonon scattering, the same with one isotope of each element, and the same by relaxation times, which treat every collision as resisting the flow. Tunnelling between modes gives 31% of it, or 0.56 W/(m K), which is left out of the shares of the heat above. Our own correction for the longest sound waves, which phono3py's mesh samples poorly, gives 7% of the conductivity. In grains of 100 nm, whose walls scatter every phonon, it is 1.67 W/(m K), or 93% as much. That includes 0.56 W/(m K) of tunnelling, which was calculated again with the walls' scattering added to the modes' widths. Of the heat in those grains, tunnelling aside, half is carried below 75 cm⁻¹ and nine tenths below 234, and the lowest three branches carry 65%. With tunnelling, the conductivity within such a grain is 1.59 W/(m K) along a, 1.59 along b and 1.83 along c. Tunnelling isn't calculated again for the mean values without four-phonon scattering and with one isotope of each element, but is held at 0.56 W/(m K).", "By the fitted force constants, the lowest optical mode at Γ is 157 cm⁻¹, with 75% of its kinetic energy on F and 25% on Hf; and the lowest mode of the waves that double the cell, at L, is 68 cm⁻¹, moving the atoms mostly perpendicular to c, with 80% of its kinetic energy on Hf and 16% on F. A mode can be low because its atoms are heavy, so these shares needn't show which atom is held most loosely.", "At 600 K its phonons are strongly damped. Heat then also shifts their frequencies, which is left out, and can change the value by a third or more.", "A separate calculation of its harmonic spectrum, by frozen waves, found no imaginary mode at its own wavevectors.", "The remaining notes are on the crystal's structure and ground state.", "Learned potentials relaxed some other structures of this formula and put them higher, and DFT didn't calculate them, so one may still be lower."]}, "run_times": {"this_property": ["Drawing of randomly displaced supercells: 1 s on 4 vCPUs (AMD EPYC).", "r²SCAN single point, 104 runs: from 9 s (27 atoms, 12 k-points) to 27 s (45 atoms, 12 k-points) on 4 vCPUs (AMD EPYC), summing to 29 min.", "r²SCAN DFPT permittivity and Born charges with their ground state (9 atoms, 5×5×5 k-mesh, further k-points of its own for the field's response): 11 s on 4 vCPUs (AMD EPYC).", "phono3py and FourPhonon, phonon Boltzmann transport with three-phonon scattering and randomly sampled four-phonon processes, after a fit of force constants to given forces (9 atoms, 1,331 three-phonon q-points): 4.3 min on 16 vCPUs (AMD EPYC).", "Together these used 3.1 vCPU-hours."]}}